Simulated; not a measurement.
{"formula": "Ca2Pd3PtSb4", "space_group": "P-4m2", "property": "Mössbauer parameters", "of": {"nucleus": "121Sb"}, "method": {"name": "r²SCAN", "program": "dft", "known_error": "In our tests its isomer shifts missed 16 measured ones by 0.5 mm/s on average, and its quadrupole couplings missed 83 measured ones of various elements, three of them Sb's, by 10% in the median."}, "notes": ["The parameters are for atoms at rest. Velocities are for the γ ray of 37.13 keV. The coupling is eQVzz, for the ground level's tabulated quadrupole moment Q of −543 mb (Stone, IAEA, INDC(NDS)-0833, 2021). A site's number counts its element's sites in the structure's order.", "The isomer shift is against InSb, from the density at the nucleus by a straight line that is fitted to the measured shifts of 16 sites. In our tests that line put InSb itself at +0.47 mm/s, and not at zero. How well it ranks similar crystals hasn't been tested.", "Spin–orbit coupling is left out, which can move the gradients at and beside Pt and Sb. In our tests it moved some heavy elements' by next to nothing, and Bi's in Bi₂Se₃ by over half."], "caution": "Some of these results are doubtful; see the notes after them.", "structure": {"cell": {"a": 4.574, "c": 10.819}, "sites": [["Ca", "2g", 0, 0.5, 0.2326], ["Pd", "1a", 0, 0, 0], ["Pd", "2g", 0, 0.5, 0.6325], ["Pt", "1b", 0.5, 0.5, 0], ["Sb", "1c", 0.5, 0.5, 0.5], ["Sb", "1d", 0, 0, 0.5], ["Sb", "2g", 0, 0.5, 0.8711]], "relaxed_in": "r²SCAN", "starting_structure": "a calculated one from the Alexandria database"}, "values": {"sites": {"Sb1": {"isomer_shift_mm_per_s": -1.09, "quadrupole_coupling_mm_per_s": 7.43, "Vzz_1e21_V_per_m2": -16.9, "asymmetry": 0, "Vzz_axis": "along c"}, "Sb2": {"isomer_shift_mm_per_s": -1.02, "quadrupole_coupling_mm_per_s": 7.27, "Vzz_1e21_V_per_m2": -16.6, "asymmetry": 0, "Vzz_axis": "along c"}, "Sb3": {"isomer_shift_mm_per_s": 1.73, "quadrupole_coupling_mm_per_s": -1.15, "Vzz_1e21_V_per_m2": 2.62, "asymmetry": 0.34, "Vzz_axis": "at right angles to c"}}, "mean_isomer_shift_mm_per_s": 0.34}, "ground_state": {"method": "r²SCAN", "program": "dft", "energy_above_hull_meV_per_atom": 68, "magnetic_order": "none"}, "notes_on_the_results": {"notes": ["At Sb3, a coarser mesh of k-points changes the quadrupole coupling by 0.06 mm/s.", "By Löwdin's projections, Sb1's valence shell holds 1.69 s and 3.44 p electrons, of which the p orbital along the axis of Vzz holds 1.32 electrons, and the two across it 1.06 each on average; Sb2's valence shell holds 1.69 s and 3.44 p electrons, of which the p orbital along the axis of Vzz holds 1.32 electrons, and the two across it 1.06 each on average; Sb3's valence shell holds 1.57 s and 3.65 p electrons, of which the p orbital along the axis of Vzz holds 1.22 electrons, and the two across it 1.22 each on average. These counts move charge from anions to cations, so they compare only between sites with like neighbours, and to about 0.03 electron. In our tests such counts followed large changes of a gradient, but not always those of about 10%. In a few test crystals an s electron was worth about −19 mm/s of shift, and a p electron +1."]}, "run_times": {"this_property": ["r²SCAN single point with electric field gradients (10 atoms, 1,690 k-points): 29 s on 16 vCPUs (AMD EPYC).", "r²SCAN single point with electric field gradients (10 atoms, 784 k-points): 68 s on 4 vCPUs (AMD EPYC).", "r²SCAN single point (10 atoms, 384 k-points): 57 s on 4 vCPUs (AMD EPYC).", "Together these used 16 vCPU-minutes."]}}